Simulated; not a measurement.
{"material": "amorphous Si₆₅B₃₅ oxide", "family": "silicate glasses and oxynitrides", "design": {"base": "B", "second": "Si", "second_percent": 65, "third": null, "third_percent": 0, "fourth": null, "fourth_percent": 0, "nitrogen": 0}, "nominal_atomic_percent": {"B": 12.39, "O": 64.6, "Si": 23.01}, "method": "One cell of this glass, which learned potentials quenched from the melt and DFT then relaxed. One cell's values scatter about the glass's. Springs kept the hot anions from pairing. So fast a quench leaves more disorder than a real glass has, and the composition may really crystallise or unmix. VASP then calculated the cells in r²SCAN+rVV10 at one k-point, without spin. A learned potential proposes how the ions follow a strain or a field, and directions in which it slides are pinned. That can leave one cell's modulus a fifth too high. The moduli are Voigt's averages, an upper bound. Neighbours are counted within 1.32 times the cation's usual distance to its three nearest anions, and their means are over the cations. The mean bond length averages each kind of bond's median. The formation energy is from the elements' crystals and molecules, with no correction. The electrons' responses are plain r²SCAN's. The spectrum is of independent electrons on a finer mesh, with the empty bands raised by HSE06's shift. Tauc's line is fitted where α is 30,000 to 200,000 per cm, and no gap is given where it ends well below the cells' lowest transitions. The index is at 633 nm, from ε∞ in a finite field, with that spectrum's dispersion.", "check_against_measurements": {"summary": "Against measurements on dense films and bulk glasses of oxides and oxynitrides, this method's mean error, and its root-mean-square error in a change, were: density 1% low and 5% (45 cases); Young's modulus 18% low and 21% (29 cases); index 1% high and 3% (34 cases); dielectric constant κ 3% low and 37% (76 cases); Tauc gap 13% low and 23% (31 cases, and 1 with no value). Over amorphous materials of all sorts, they were 1% high and 2% for 50 bond lengths, and 1% high and 13% for 53 coordination numbers. No formation energy or thermal conductivity was compared.", "properties": {"density": {"bar": "met", "least_change_taken_as_resolved": "12%"}, "Young's modulus": {"bar": "missed, with an error in a change of 21% (23% among films), against a bar of 11% and 64% for predicting no change", "least_change_taken_as_resolved": "26%"}, "refractive index": {"bar": "missed, with an error in a change of 4.1% among films, against a bar of 3.5% and 19% for predicting no change", "least_change_taken_as_resolved": "7%"}, "dielectric constant κ": {"bar": "missed, with an error in a change of 37% (45% among films), against a bar of 15% and 90% for predicting no change", "least_change_taken_as_resolved": "57%"}, "Tauc gap": {"bar": "missed, with an error in a change of 23%, against a bar of 9% and 39% for predicting no change", "least_change_taken_as_resolved": "26%"}, "mean bond length": {"bar": "missed, with an error in a change of 2.7% among films, against a bar of 2% and 22% for predicting no change", "least_change_taken_as_resolved": "4%"}, "mean coordination number": {"bar": "missed, with an error in a change of 13% (15% among films), against a bar of 10% and 69% for predicting no change", "least_change_taken_as_resolved": "17%"}}}, "atoms_in_the_cell": {"B": 12, "O": 62, "Si": 22}, "density_g_per_cm3": 2.165, "mean_coordination": 3.647, "mean_bond_length_angstrom": 1.545, "formation_energy_ev_per_atom": -2.842, "static_dielectric_constant": 3.719, "refractive_index": 1.475, "tauc_gap_ev": 8.303, "electronic_dielectric_constant": 2.153, "hse06_gap_between_levels_at_gamma_ev": 7.477, "failures": ["It gave no elastic constants. They came out unstable, which this method's noise can cause."], "structure_from_the_learned_potential": {"cubic_cell_side_angstrom": 10.979, "positions_angstrom": {"B": [[9.286, 8.91, 6.499], [6.216, 9.651, 1.16], [9.147, 1.564, 2.943], [7.936, 7.352, 7.928], [8.555, 9.198, 0.489], [0.218, 8.51, 4.758], [6.328, 7.289, 4.709], [1.508, 2.098, 7.391], [3.234, 6.702, 2.378], [10.067, 1.695, 0.691], [10.496, 0.924, 4.967], [5.29, 8.117, 2.77]], "O": [[0.776, 0.822, 4.47], [10.171, 1.617, 2.055], [10.9, 10.378, 9.348], [4.98, 10.495, 9.216], [9.044, 7.776, 7.236], [7.685, 1.662, 6.456], [3.291, 8.73, 10.333], [8.434, 9.987, 6.502], [7.915, 2.027, 2.598], [2.299, 6.062, 3.124], [3.35, 0.589, 1.965], [7.932, 6.152, 8.582], [2.387, 5.389, 5.701], [5.074, 6.061, 7.736], [2.277, 1.315, 6.579], [9.377, 1.08, 4.193], [6.402, 8.01, 3.546], [9.288, 0.794, 0.054], [1.738, 0.421, 10.855], [2.196, 2.729, 1.103], [8.774, 3.78, 7.744], [8.856, 5.155, 3.025], [5.478, 7.696, 5.682], [6.468, 4.166, 3.305], [4.1, 1.518, 10.64], [3.487, 0.12, 4.506], [10.268, 0.899, 6.319], [8.789, 0.633, 8.49], [3.1, 6.772, 1.023], [10.596, 6.791, 1.958], [1.145, 1.652, 8.616], [9.756, 9.104, 1.11], [6.778, 8.069, 7.906], [8.506, 9.529, 10.134], [1.309, 7.718, 4.999], [0.184, 4.274, 1.967], [4.298, 7.221, 3.038], [8.219, 3.888, 5.233], [5.164, 9.071, 1.807], [7.99, 4.032, 10.183], [7.407, 8.987, 1.178], [6.493, 1.757, 9.753], [1.36, 8.692, 1.288], [6.073, 10.867, 0.568], [1.435, 4.635, 10.585], [10.446, 8.969, 5.792], [1.124, 7.177, 10.177], [0.108, 5.524, 4.289], [10.848, 8.905, 3.495], [6.209, 3.77, 7.006], [3.621, 3.972, 7.594], [2.893, 2.351, 4.029], [10.232, 5.341, 9.409], [7.147, 6.207, 4.882], [1.599, 5.672, 8.156], [4.156, 8.488, 7.8], [5.456, 4.151, 9.517], [2.41, 10.312, 8.5], [1.183, 3.368, 6.994], [10.773, 2.621, 0.003], [5.388, 1.773, 3.11], [6.186, 3.167, 0.939]], "Si": [[2.279, 1.152, 4.991], [3.72, 9.497, 8.966], [5.368, 7.57, 7.29], [8.772, 4.823, 8.984], [2.832, 1.327, 0.64], [7.679, 4.891, 4.098], [0.9, 3.596, 0.701], [2.212, 4.615, 7.105], [0.818, 5.713, 9.562], [5.112, 4.478, 7.969], [1.32, 0.195, 9.307], [10.431, 5.427, 2.805], [2.222, 7.852, 0.188], [6.549, 3.285, 10.346], [6.493, 2.772, 2.476], [5.425, 0.651, 10.276], [3.901, 1.226, 3.336], [8.769, 0.551, 6.891], [9.395, 10.827, 9.73], [1.574, 6.177, 4.567], [7.704, 3.273, 6.631], [10.899, 8.378, 1.966]]}}, "structure_relaxed_by_dft": {"cubic_cell_side_angstrom": 11.008, "positions_angstrom": {"B": [[9.303, 8.943, 6.519], [6.234, 9.698, 1.161], [9.164, 1.555, 2.956], [7.958, 7.365, 7.951], [8.581, 9.222, 0.487], [0.216, 8.539, 4.773], [6.347, 7.314, 4.719], [1.513, 2.099, 7.402], [3.249, 6.732, 2.387], [10.096, 1.701, 0.698], [10.524, 0.908, 4.986], [5.313, 8.156, 2.778]], "O": [[0.776, 0.779, 4.492], [10.185, 1.631, 2.063], [10.931, 10.404, 9.369], [4.983, 10.527, 9.251], [9.059, 7.799, 7.247], [7.709, 1.678, 6.489], [3.289, 8.757, 10.355], [8.455, 10.028, 6.545], [7.922, 2.001, 2.614], [2.31, 6.117, 3.152], [3.342, 0.584, 1.962], [7.967, 6.165, 8.605], [2.385, 5.4, 5.718], [5.082, 6.079, 7.761], [2.279, 1.318, 6.581], [9.404, 1.07, 4.208], [6.414, 8.069, 3.573], [9.332, 0.787, 0.056], [1.748, 0.423, 10.869], [2.198, 2.731, 1.1], [8.808, 3.792, 7.767], [8.889, 5.145, 3.034], [5.508, 7.707, 5.71], [6.499, 4.151, 3.315], [4.112, 1.528, 10.674], [3.498, 0.11, 4.506], [10.291, 0.903, 6.342], [8.824, 0.65, 8.524], [3.092, 6.799, 1.03], [10.615, 6.812, 1.969], [1.15, 1.648, 8.628], [9.778, 9.122, 1.117], [6.793, 8.079, 7.946], [8.544, 9.552, 10.157], [1.296, 7.736, 5.042], [0.199, 4.298, 1.968], [4.334, 7.238, 3.028], [8.238, 3.907, 5.257], [5.183, 9.12, 1.818], [8.013, 4.041, 10.205], [7.426, 9.032, 1.175], [6.505, 1.77, 9.769], [1.353, 8.716, 1.278], [6.093, 10.915, 0.563], [1.441, 4.642, 10.609], [10.444, 9.009, 5.783], [1.13, 7.188, 10.202], [0.111, 5.545, 4.295], [10.905, 8.925, 3.498], [6.235, 3.792, 7.041], [3.634, 3.986, 7.61], [2.882, 2.339, 4.028], [10.265, 5.354, 9.442], [7.158, 6.219, 4.858], [1.604, 5.672, 8.179], [4.174, 8.511, 7.83], [5.47, 4.167, 9.547], [2.417, 10.337, 8.521], [1.194, 3.373, 7.008], [10.799, 2.636, 0.011], [5.383, 1.774, 3.096], [6.219, 3.168, 0.939]], "Si": [[2.281, 1.131, 4.995], [3.728, 9.523, 8.991], [5.384, 7.589, 7.318], [8.804, 4.834, 9.011], [2.836, 1.328, 0.635], [7.703, 4.893, 4.104], [0.907, 3.607, 0.702], [2.22, 4.622, 7.122], [0.825, 5.723, 9.587], [5.125, 4.496, 7.996], [1.323, 0.192, 9.322], [10.462, 5.441, 2.81], [2.222, 7.876, 0.185], [6.569, 3.297, 10.372], [6.511, 2.761, 2.478], [5.438, 0.662, 10.3], [3.9, 1.22, 3.334], [8.79, 0.564, 6.925], [9.426, 10.856, 9.757], [1.574, 6.202, 4.59], [7.729, 3.291, 6.658], [10.926, 8.4, 1.969]]}}, "run_times": ["melt and quench on the learned potential PET-MAD-S 1.6, 6 runs (96 to 99 atoms): 2,847 to 3,002 s each on 4 vCPUs (Intel Xeon).", "r²SCAN+rVV10 relaxation in VASP, 6 runs (96 to 99 atoms): 205 to 543 s each on 16 vCPUs (AMD EPYC, Intel Xeon).", "r²SCAN response to a field in VASP, 4 runs (96 to 99 atoms): 680 to 833 s each on 16 vCPUs (AMD EPYC, Intel Xeon).", "r²SCAN response to a field in VASP (again, by damped steps, as the Born charges had missed their sum rule), 3 runs (96 to 99 atoms): 810 to 1,598 s each on 16 vCPUs (AMD EPYC, Intel Xeon).", "r²SCAN+rVV10 force constants in VASP, 4 runs (96 to 99 atoms): 330 to 678 s each on 16 vCPUs (AMD EPYC, Intel Xeon).", "r²SCAN+rVV10 elastic constants in VASP, 5 runs (96 to 99 atoms): 683 to 1,122 s each on 16 vCPUs (AMD EPYC, Intel Xeon).", "HSE06 levels in VASP, 4 runs (96 to 99 atoms): 84 to 115 s each on 16 vCPUs (AMD EPYC, Intel Xeon).", "r²SCAN optical spectrum in VASP, 4 runs (96 to 99 atoms): 266 to 1,040 s each on 16 vCPUs (AMD EPYC, Intel Xeon).", "r²SCAN+rVV10 elastic constants in VASP, with no result: 1,125 s on 16 vCPUs (AMD EPYC)."]}